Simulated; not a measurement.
{"formula": "La2V2N3", "space_group": "C2/m", "property": "electric field gradients and quadrupole couplings", "method": {"name": "r²SCAN", "program": "dft", "known_error": "In our tests on 74 crystals, none a known magnet or with a U, 83 quadrupole couplings lay typically 10% from the measured ones, but small ones can be far off, and in four salts with nearly degenerate d orbitals Fe's Mössbauer splittings were mostly 1.6 to 3 times too large."}, "notes": ["The gradients are for atoms at rest. Vzz is the tensor's principal value of largest size. A coupling is the size of eQVzz/h, for the isotope's tabulated quadrupole moment Q (Stone, IAEA, INDC(NDS)-0833, 2021). A site's number counts its element's sites in the structure's order.", "The gradients are those of the magnetic state, whose order, uneven filling of the orbitals or slight distortion can give a site a gradient or an asymmetry that the structure's symmetry forbids. Where it makes a site's atoms differ, the largest is given. An NQR line leaves out the hyperfine field of that order, which would split it.", "The remaining notes are on the crystal's structure and ground state.", "r²SCAN can give a metal moments that are too large, or that the real one lacks, and can choose the wrong order."], "caution": "Some of these results are doubtful; see the notes after them.", "structure": {"cell": {"a": 11.875, "b": 3.402, "c": 5.729, "beta": 117.25}, "sites": [["La", "4i", 0.3972, 0, 0.1898], ["V", "4i", 0.1641, 0, 0.3262], ["N", "2a", 0, 0, 0], ["N", "4i", 0.2574, 0, 0.7162]], "relaxed_in": "r²SCAN", "starting_structure": "a calculated one from the Alexandria database"}, "values": {"sites": {"La": {"Vzz_1e21_V_per_m2": -16.5, "asymmetry": 0.54, "isotope": "139La", "quadrupole_coupling_size_MHz": 82.2, "highest_NQR_line_MHz": 17.1}, "V": {"Vzz_1e21_V_per_m2": -6.37, "asymmetry": 0.67, "Vzz_axis": "towards a neighbouring N", "isotope": "51V", "quadrupole_coupling_size_MHz": 8.01, "highest_NQR_line_MHz": 1.63}, "N1": {"Vzz_1e21_V_per_m2": 1.52, "asymmetry": 0.55, "isotope": "14N", "quadrupole_coupling_size_MHz": 0.749, "highest_NQR_line_MHz": 0.665}, "N2": {"Vzz_1e21_V_per_m2": -0.83, "asymmetry": 0.15, "isotope": "14N", "quadrupole_coupling_size_MHz": 0.412, "highest_NQR_line_MHz": 0.325}}}, "ground_state": {"method": "r²SCAN", "program": "dft", "energy_above_hull_meV_per_atom": 75, "magnetic_order": "antiferromagnetic"}, "notes_on_the_results": {"notes": ["By Löwdin's projections, V's d orbitals hold 3.72 electrons, and dxy + dx²−y² − (dxz + dyz)/2 − dz² is +0.01, with z along the axis of Vzz. These counts move charge from anions to cations, so they compare only between sites with like neighbours, and to about 0.03 electron. A positive imbalance makes Vzz more positive, but uneven p orbitals, which aren't counted, often outweigh it.", "At La, N1 and N2, a coarser mesh of k-points may change the gradient by up to a quarter, or by 0.04 × 10²¹ V/m² where it is small."]}, "run_times": {"this_property": ["r²SCAN single point with electric field gradients, 2 runs (14 atoms, spin-polarised): 3.2 min (448 k-points) and 4.3 min (924 k-points) on 16 vCPUs (Intel Xeon).", "r²SCAN single point (14 atoms, 480 k-points, spin-polarised): 50 s on 16 vCPUs (AMD EPYC).", "Together these used 2.2 vCPU-hours."]}}